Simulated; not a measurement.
{"formula": "SiP2O7", "space_group": "P6_3/m", "property": "infrared spectrum", "method": {"name": "r²SCAN, from the harmonic vibrations at Γ and the Born charges", "program": "dft", "known_error": "In our tests of r²SCAN on 200 measured infrared and Raman lines of 41 crystals, half of the frequencies were within 1.6% and nine in ten within 7%, soft ones worst, but no intensity was compared with a measurement."}, "notes": ["By symmetry, the optical modes are 4Ag + 4E1g + 5E2g, seen in Raman spectra alone; 5Au + 5E1u, seen in infrared spectra alone; and 5Bg + 5Bu + 5E2u, seen in neither.", "The lines are at their harmonic, transverse frequencies. Stability away from Γ wasn't calculated. Intensities are areas, averaged over directions and for a mole of the formula as it's written. A relative one has the largest as 100, and is null where symmetry forbids the line. Brackets give the direction of the field that is absorbed. Only the main shares of the kinetic energy are given. A line with no motion named may still stretch bonds.", "The remaining notes are on the crystal's structure and ground state.", "A real form can lie above another if it is made at high pressure or temperature. DFT can also misrank two forms, as r²SCAN puts rutile above anatase, and hcp Co above bcc.", "The gap in r²SCAN is typically 20 to 30% too narrow, by our tests."], "values": {"infrared_active_lines": 10, "strongest_line_cm-1": 1144, "its_intensity_km_per_mol": 3455, "total_intensity_km_per_mol": 9856, "highest_polar_longitudinal_frequency_cm-1": 1292, "lines": [{"frequency_cm-1": 96, "symmetry": "E2u", "relative_intensity": null, "raman_active": false, "kinetic_energy": "O 57%, P 27%, Si 16%", "motion": "turns P₂O₇ groups"}, {"frequency_cm-1": 111, "symmetry": "E2g", "relative_intensity": null, "raman_active": true, "kinetic_energy": "O 94%", "motion": "bends P₂O₇ groups"}, {"frequency_cm-1": 172, "symmetry": "E1g", "relative_intensity": null, "raman_active": true, "kinetic_energy": "O 83%, P 17%", "motion": "turns P₂O₇ groups"}, {"frequency_cm-1": 217, "symmetry": "E1u (⊥ c)", "relative_intensity": 0, "raman_active": false, "kinetic_energy": "O 99%", "motion": "bends P₂O₇ groups"}, {"frequency_cm-1": 228, "symmetry": "E2g", "relative_intensity": null, "raman_active": true, "kinetic_energy": "O 79%, P 21%", "motion": "shifts P₂O₇ groups"}, {"frequency_cm-1": 268, "symmetry": "Bu", "relative_intensity": null, "raman_active": false, "kinetic_energy": "O 66%, Si 25%", "motion": "bends P₂O₇ groups"}, {"frequency_cm-1": 290, "symmetry": "Bg", "relative_intensity": null, "raman_active": false, "kinetic_energy": "O 73%, P 27%"}, {"frequency_cm-1": 330, "symmetry": "Ag", "relative_intensity": null, "raman_active": true, "kinetic_energy": "O 99%", "motion": "turns P₂O₇ groups"}, {"frequency_cm-1": 356, "symmetry": "E2u", "relative_intensity": null, "raman_active": false, "kinetic_energy": "O 88%", "motion": "bends P₂O₇ groups"}, {"frequency_cm-1": 362, "symmetry": "Au (∥ c)", "relative_intensity": 2, "raman_active": false, "kinetic_energy": "O 96%", "motion": "bends P₂O₇ groups"}, {"frequency_cm-1": 366, "symmetry": "Bu", "relative_intensity": null, "raman_active": false, "kinetic_energy": "O 98%", "motion": "turns P₂O₇ groups"}, {"frequency_cm-1": 381, "symmetry": "Bg", "relative_intensity": null, "raman_active": false, "kinetic_energy": "O 73%, P 27%"}, {"frequency_cm-1": 398, "symmetry": "E1u (⊥ c)", "relative_intensity": 15, "raman_active": false, "kinetic_energy": "O 83%, Si 16%", "motion": "bends P₂O₇ groups"}, {"frequency_cm-1": 448, "symmetry": "E1g", "relative_intensity": null, "raman_active": true, "kinetic_energy": "O 81%, P 19%", "motion": "bends P₂O₇ groups"}, {"frequency_cm-1": 472, "symmetry": "Au (∥ c)", "relative_intensity": 26, "raman_active": false, "kinetic_energy": "O 53%, P 47%", "motion": "bends P₂O₇ groups"}, {"frequency_cm-1": 481, "symmetry": "E2g", "relative_intensity": null, "raman_active": true, "kinetic_energy": "O 91%", "motion": "bends P₂O₇ groups"}, {"frequency_cm-1": 485, "symmetry": "E2u", "relative_intensity": null, "raman_active": false, "kinetic_energy": "O 47%, Si 45%"}, {"frequency_cm-1": 486, "symmetry": "E1u (⊥ c)", "relative_intensity": 49, "raman_active": false, "kinetic_energy": "O 51%, Si 41%"}, {"frequency_cm-1": 493, "symmetry": "Ag", "relative_intensity": null, "raman_active": true, "kinetic_energy": "O 90%", "motion": "bends P₂O₇ groups"}, {"frequency_cm-1": 580, "symmetry": "Bg", "relative_intensity": null, "raman_active": false, "kinetic_energy": "O 80%, P 20%", "motion": "bends P₂O₇ groups"}, {"frequency_cm-1": 587, "symmetry": "Au (∥ c)", "relative_intensity": 19, "raman_active": false, "kinetic_energy": "Si 79%, O 17%", "motion": "stretches Si–O"}, {"frequency_cm-1": 603, "symmetry": "E1g", "relative_intensity": null, "raman_active": true, "kinetic_energy": "O 74%, P 26%", "motion": "bends P₂O₇ groups"}, {"frequency_cm-1": 609, "symmetry": "E2g", "relative_intensity": null, "raman_active": true, "kinetic_energy": "O 75%, P 25%", "motion": "bends P₂O₇ groups"}, {"frequency_cm-1": 671, "symmetry": "E2u", "relative_intensity": null, "raman_active": false, "kinetic_energy": "O 44%, Si 29%, P 27%", "motion": "bends P₂O₇ groups"}, {"frequency_cm-1": 677, "symmetry": "E1u (⊥ c)", "relative_intensity": 12, "raman_active": false, "kinetic_energy": "O 47%, Si 28%, P 25%", "motion": "bends P₂O₇ groups"}, {"frequency_cm-1": 678, "symmetry": "Bu", "relative_intensity": null, "raman_active": false, "kinetic_energy": "Si 67%, O 24%", "motion": "stretches Si–O"}, {"frequency_cm-1": 725, "symmetry": "Bu", "relative_intensity": null, "raman_active": false, "kinetic_energy": "P 66%, O 34%", "motion": "stretches P–O symmetrically"}, {"frequency_cm-1": 730, "symmetry": "Ag", "relative_intensity": null, "raman_active": true, "kinetic_energy": "P 74%, O 26%", "motion": "stretches P–O symmetrically"}, {"frequency_cm-1": 1026, "symmetry": "Au (∥ c)", "relative_intensity": 53, "raman_active": false, "kinetic_energy": "O 86%", "motion": "stretches P–O"}, {"frequency_cm-1": 1100, "symmetry": "E1g", "relative_intensity": null, "raman_active": true, "kinetic_energy": "O 62%, P 38%", "motion": "stretches P–O antisymmetrically"}, {"frequency_cm-1": 1102, "symmetry": "E2g", "relative_intensity": null, "raman_active": true, "kinetic_energy": "O 62%, P 38%", "motion": "stretches P–O antisymmetrically"}, {"frequency_cm-1": 1142, "symmetry": "E2u", "relative_intensity": null, "raman_active": false, "kinetic_energy": "O 64%, P 36%", "motion": "stretches P–O antisymmetrically"}, {"frequency_cm-1": 1144, "symmetry": "E1u (⊥ c)", "relative_intensity": 100, "raman_active": false, "kinetic_energy": "O 64%, P 36%", "motion": "stretches P–O antisymmetrically"}, {"frequency_cm-1": 1146, "symmetry": "Bg", "relative_intensity": null, "raman_active": false, "kinetic_energy": "O 96%", "motion": "stretches P–O symmetrically"}, {"frequency_cm-1": 1172, "symmetry": "Ag", "relative_intensity": null, "raman_active": true, "kinetic_energy": "O 86%", "motion": "stretches P–O symmetrically"}, {"frequency_cm-1": 1180, "symmetry": "Bu", "relative_intensity": null, "raman_active": false, "kinetic_energy": "O 79%, P 16%", "motion": "stretches P–O symmetrically"}, {"frequency_cm-1": 1208, "symmetry": "Au (∥ c)", "relative_intensity": 10, "raman_active": false, "kinetic_energy": "O 92%", "motion": "stretches P–O antisymmetrically"}, {"frequency_cm-1": 1290, "symmetry": "Bg", "relative_intensity": null, "raman_active": false, "kinetic_energy": "O 78%, P 22%", "motion": "stretches P–O antisymmetrically"}]}, "structure": {"cell": {"a": 4.718, "c": 12.032}, "sites": [["Si", "2b", 0, 0, 0], ["P", "4f", "1/3", "2/3", 0.12], ["O", "2c", "1/3", "2/3", 0.25], ["O", "12i", 0.0637, 0.3298, 0.086]], "relaxed_in": "r²SCAN", "starting_structure": "a measured one from the Crystallography Open Database"}, "ground_state": {"method": "r²SCAN", "program": "dft", "energy_above_hull_meV_per_atom": 6, "magnetic_order": "none"}, "notes_on_the_results": {"notes": ["The Born charges, as means over directions and each element's atoms, are 4.25 for Si, 3.92 for P and −1.73 for O.", "The remaining notes are on the crystal's structure and ground state.", "The crystal's relaxation began in space group P6_3 with 20 atoms in the primitive cell, and ended within 0.03 Å of the higher symmetry of space group P6_3/m.", "The crystal lies 6 meV per atom above another structure of this formula, a measured one (COD 8103663) in space group P2_1/c."]}, "run_times": {"this_property": ["r²SCAN DFPT Γ-point phonons, permittivity and Born charges with their ground state (20 atoms, 50 k-points, 50-point k-mesh for the density and further k-points of its own for the field's response): 24 s on 16 vCPUs (AMD EPYC)."]}}